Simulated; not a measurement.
{"formula": "YZr5", "space_group": "Amm2", "property": "plasma frequency and Fermi velocity", "method": {"name": "r²SCAN", "program": "The DFT code and BoltzTraP2 26.3.1", "known_error": "In our tests on 28 metals, its plasma frequencies missed the measured ones by 13% in the median and were mostly too high, most of all in the magnets Fe and FeSn, at 1.7 and 2.6 times the measured."}, "notes": ["BoltzTraP2 interpolated the bands from 611 irreducible k-points. The sums over the Fermi surface are at 300 K, without spin–orbit coupling. The plasma frequency is Drude's, unscreened. All electrons are taken to have one mean free path λ, which isn't calculated. Correlations that make electrons heavier are left out."], "caution": "The crystal's structure or ground state is in some doubt; see the notes after the results.", "values": {"plasma_frequency_eV": 2.87, "rms_fermi_velocity_1e5_m_per_s": 3.45, "resistivity_times_mean_free_path_1e-16_ohm_m2": 22.8, "lowest_plasma_frequency_eV": 2.41, "highest_plasma_frequency_eV": 3.45, "resistivity_times_mean_free_path_along_best_axis_1e-16_ohm_m2": 16.6, "resistivity_times_mean_free_path_along_worst_axis_1e-16_ohm_m2": 31.8}, "structure": {"cell": {"a": 5.208, "b": 3.293, "c": 17.276}, "sites": [["Y", "2a", 0, 0, 0], ["Zr", "2a", 0, 0, 0.3287], ["Zr", "2a", 0, 0, 0.6705], ["Zr", "2b", 0.5, 0, 0.223], ["Zr", "2b", 0.5, 0, 0.563], ["Zr", "2b", 0.5, 0, 0.8857]], "relaxed_in": "r²SCAN", "starting_structure": "a calculated one from the Alexandria database"}, "ground_state": {"method": "r²SCAN", "program": "dft", "energy_above_hull_meV_per_atom": 59, "magnetic_order": "none"}, "notes_on_the_results": {"notes": ["The plasma frequency is 3.45 eV along b, 2.64 along a and 2.41 along c, with a root mean square of 2.87. On their own k-mesh, these sums have 0.65 states per eV and atom at the Fermi level.", "The resistivity times λ is 16.6 × 10⁻¹⁶ Ω m² along b, 25.3 along a and 31.8 along c, with a harmonic mean of 22.8.", "The remaining notes are on the crystal's structure and ground state.", "Another structure of this formula, one from OQMD in space group P-62m, lies 11 meV per atom below the crystal."]}, "run_times": {"this_property": ["r²SCAN single point with band energies (6 atoms, 336 k-points, bands at 98 k-points): 22 s on 4 vCPUs (AMD EPYC).", "r²SCAN single point with band energies, 4 runs (6 atoms, 336 k-points): from 10 s (bands at 252 k-points) to 14 s (bands at 320 k-points) on 16 vCPUs (AMD EPYC), summing to 49 s.", "BoltzTraP2, band interpolation and Boltzmann transport, 3 runs (6 atoms, 9 bands): from 4 s (252 irreducible k-points) to 5 s (98 irreducible k-points) on 4 vCPUs, summing to 13 s.", "Together these used 15 vCPU-minutes."]}}